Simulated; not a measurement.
{"material": "amorphous Al₂Si₂O₇ on monolayer MoSe₂", "family": "amorphous insulators on monolayer channels", "design": {"channel": "MoSe2", "host": "Si", "guest": "Al", "share": 0.5, "nitrogen": 0}, "what": "one cell of amorphous Al₂Si₂O₇", "formula": "Al22O77Si22", "method": "Quenched from the melt with the learned potential PET-MAD, which also gave the vibrations, and relaxed with its cell in r²SCAN (our DFT code). The gap with vibrations is from one snapshot, so its difference from the gap at rest is noisy. A gap is at Γ. It passes over one filled level for every 20 anions, and up to as many empty ones that are spread over fewer than ten atoms. The optical permittivity is from r²SCAN in VASP.", "check_against_measurements": {"summary": "This method failed its check, against 20 barriers for holes by photoemission on MoS₂ and WS₂ of one or more layers. A change of insulator was 1.31 eV off (root mean square), where 0.5 was allowed and predicting no change gives 1.28. The values were 1.0 eV off, and the worst, one each of TiO₂ and ZnO, 2.5 eV. Three changes of channel on silica were 0.95 eV off, against 0.57. Six conduction edges by internal photoemission were from 0.4 eV too low to 1.4 eV too high. These figures are from before hydrogen was tethered to the anions in the melt. The channel's gap, which the barrier for electrons subtracts, is unchecked, as are the density, the permittivity and the bonds.", "properties": {}}, "caveats": ["By our own rule, a cell is partly crystallised if its cations' strongest Bragg peak is over half a perfect crystal's. Glassy ones have 0.15 to 0.4 of it, and some lie between.", "The hybrid's gaps of these glasses can miss those of real films by about 2 eV either way. Silica's is 9.9 eV against a measured 8.9 (Afanas'ev and Stesmans, 2000)."], "quench_ps": 13.8, "partly_crystallised": false, "density_g_cm3": 2.467, "optical_permittivity_zz": 2.344, "gap_ev": {"r2scan": 4.843, "hse06": 5.933, "dielectric_dependent_pbe0": 8.478, "dielectric_dependent_pbe0_with_vibrations": 8.279}, "cations": {"Al": {"anions_around": 4.273, "median_bond_angstrom": 1.786}, "Si": {"anions_around": 4.0, "median_bond_angstrom": 1.616}}, "largest_force_left_ev_angstrom": 0.04, "structure_from_learned_potential": {"lattice_angstrom": [[11.82, 0.0, 0.0], [0.0, 11.82, 0.0], [0.0, 0.0, 11.82]], "sites_fractional": [["O", 0.5412, 0.8563, 0.3006], ["O", 0.8917, 0.0952, 0.8851], ["O", 0.8248, 0.5154, 0.6546], ["Si", 0.5342, 0.7153, 0.6519], ["Si", 0.4477, 0.1425, 0.1877], ["Si", 0.9334, 0.0317, 0.531], ["Al", 0.5537, 0.871, 0.8037], ["O", 0.558, 0.4483, 0.403], ["O", 0.8703, 0.7032, 0.1879], ["O", 0.6935, 0.1548, 0.8081], ["Si", 0.2239, 0.2808, 0.1898], ["Al", 0.6981, 0.1703, 0.1159], ["O", 0.101, 0.691, 0.343], ["Si", 0.485, 0.5977, 0.065], ["O", 0.8732, 0.9201, 0.0195], ["O", 0.5126, 0.1347, 0.9264], ["Al", 0.0038, 0.2817, 0.7302], ["O", 0.2749, 0.4802, 0.7181], ["Al", 0.9195, 0.7762, 0.0697], ["O", 0.0241, 0.6846, 0.5484], ["O", 0.9513, 0.3828, 0.0303], ["Al", 0.8045, 0.3727, 0.651], ["Al", 0.4568, 0.5513, 0.4919], ["O", 0.8443, 0.0638, 0.4286], ["Al", 0.0064, 0.3557, 0.4704], ["O", 0.7775, 0.5167, 0.0142], ["Al", 0.1642, 0.7459, 0.227], ["O", 0.1705, 0.3079, 0.0705], ["O", 0.6813, 0.3338, 0.5796], ["O", 0.6321, 0.0606, 0.6459], ["O", 0.3077, 0.8103, 0.2605], ["O", 0.2224, 0.9715, 0.1073], ["Al", 0.5528, 0.1051, 0.7836], ["O", 0.5155, 0.4994, 0.1647], ["O", 0.0689, 0.9392, 0.9189], ["O", 0.5078, 0.7312, 0.7845], ["O", 0.958, 0.8962, 0.5438], ["Al", 0.1528, 0.103, 0.3931], ["O", 0.4705, 0.9871, 0.7732], ["O", 0.2693, 0.1304, 0.4815], ["O", 0.9693, 0.7141, 0.9438], ["O", 0.5075, 0.2347, 0.4553], ["Al", 0.2071, 0.4256, 0.4102], ["Si", 0.5744, 0.9658, 0.5635], ["Si", 0.3533, 0.4192, 0.6268], ["Si", 0.5673, 0.5327, 0.2876], ["O", 0.9666, 0.0047, 0.2559], ["Si", 0.6093, 0.3239, 0.4645], ["O", 0.6942, 0.579, 0.2746], ["O", 0.8586, 0.3058, 0.7819], ["O", 0.3682, 0.5814, 0.9934], ["O", 0.5715, 0.1958, 0.1843], ["Si", 0.0585, 0.7212, 0.8434], ["O", 0.3328, 0.2857, 0.6308], ["Si", 0.538, 0.0249, 0.0014], ["Al", 0.727, 0.8981, 0.969], ["Si", 0.7662, 0.6304, 0.6896], ["O", 0.8899, 0.6052, 0.3845], ["O", 0.3171, 0.4774, 0.4928], ["O", 0.7451, 0.6293, 0.8244], ["O", 0.068, 0.8156, 0.1279], ["O", 0.6763, 0.0419, 0.0416], ["O", 0.9321, 0.3083, 0.3558], ["Si", 0.9674, 0.0167, 0.9691], ["Al", 0.2085, 0.2167, 0.5912], ["O", 0.1113, 0.1937, 0.6941], ["O", 0.0209, 0.0943, 0.0653], ["O", 0.0352, 0.8103, 0.74], ["O", 0.1491, 0.1784, 0.2541], ["O", 0.1467, 0.307, 0.4817], ["O", 0.7137, 0.9214, 0.8174], ["Si", 0.7151, 0.6262, 0.9555], ["O", 0.2111, 0.6389, 0.1378], ["O", 0.8071, 0.1668, 0.2271], ["O", 0.8754, 0.0703, 0.6482], ["Si", 0.2376, 0.6181, 0.009], ["Al", 0.1537, 0.8724, 0.0164], ["O", 0.7582, 0.275, 0.015], ["O", 0.7429, 0.7698, 0.3627], ["Al", 0.4465, 0.7511, 0.2672], ["O", 0.4813, 0.46, 0.6126], ["O", 0.5791, 0.8486, 0.6353], ["O", 0.1686, 0.5122, 0.9527], ["O", 0.1755, 0.9819, 0.3117], ["O", 0.7395, 0.9628, 0.2577], ["Al", 0.0933, 0.0426, 0.1848], ["Al", 0.8032, 0.2143, 0.8823], ["O", 0.3983, 0.072, 0.3], ["Si", 0.0195, 0.6254, 0.4263], ["Al", 0.1578, 0.4913, 0.7985], ["Al", 0.4139, 0.1206, 0.4486], ["Al", 0.087, 0.3833, 0.9821], ["O", 0.454, 0.0025, 0.5204], ["O", 0.0459, 0.0975, 0.4915], ["O", 0.705, 0.2944, 0.3707], ["Si", 0.6664, 0.8809, 0.3437], ["Al", 0.3024, 0.9584, 0.2379], ["O", 0.1889, 0.7379, 0.9338], ["O", 0.4423, 0.6819, 0.5597], ["Si", 0.8232, 0.3989, 0.061], ["O", 0.9426, 0.3353, 0.5985], ["O", 0.2341, 0.3867, 0.2743], ["O", 0.5626, 0.8952, 0.9597], ["O", 0.0771, 0.3693, 0.8309], ["O", 0.8403, 0.7417, 0.6578], ["Al", 0.76, 0.0387, 0.7313], ["Si", 0.8017, 0.6653, 0.2971], ["O", 0.4754, 0.6225, 0.3467], ["O", 0.749, 0.7506, 0.007], ["O", 0.4781, 0.7138, 0.1313], ["Si", 0.8148, 0.2949, 0.295], ["O", 0.7951, 0.384, 0.1938], ["O", 0.6613, 0.9478, 0.4611], ["Si", 0.9657, 0.784, 0.6227], ["Si", 0.8459, 0.0412, 0.295], ["O", 0.07, 0.4936, 0.4364], ["O", 0.4496, 0.0273, 0.1075], ["O", 0.6456, 0.6393, 0.625], ["O", 0.584, 0.5955, 0.9731], ["O", 0.3515, 0.2334, 0.1627], ["O", 0.078, 0.6077, 0.7746]]}, "structure_after_r2scan": {"lattice_angstrom": [[11.642, -0.143, -0.257], [-0.143, 11.883, 0.276], [-0.257, 0.276, 11.901]], "sites_fractional": [["O", 0.5437, 0.8623, 0.3044], ["O", 0.8773, 0.0893, 0.8814], ["O", 0.8097, 0.5125, 0.6667], ["Si", 0.5227, 0.7158, 0.6542], ["Si", 0.4497, 0.1425, 0.1811], ["Si", 0.9367, 0.0306, 0.5384], ["Al", 0.5434, 0.8724, 0.7992], ["O", 0.5567, 0.4476, 0.4122], ["O", 0.8698, 0.6952, 0.1851], ["O", 0.6886, 0.1605, 0.7962], ["Si", 0.2287, 0.2808, 0.1947], ["Al", 0.7012, 0.1674, 0.112], ["O", 0.1053, 0.6994, 0.3475], ["Si", 0.487, 0.6019, 0.0752], ["O", 0.8674, 0.9142, 0.0208], ["O", 0.5073, 0.1304, 0.9097], ["Al", 0.0131, 0.286, 0.731], ["O", 0.2735, 0.4752, 0.7153], ["Al", 0.9136, 0.7683, 0.0635], ["O", 0.0278, 0.6868, 0.5507], ["O", 0.9538, 0.3836, 0.024], ["Al", 0.808, 0.372, 0.6509], ["Al", 0.4628, 0.5525, 0.5033], ["O", 0.8481, 0.0767, 0.4347], ["Al", 0.009, 0.363, 0.4728], ["O", 0.7793, 0.514, 0.999], ["Al", 0.1631, 0.742, 0.225], ["O", 0.1708, 0.3074, 0.0745], ["O", 0.689, 0.3254, 0.5724], ["O", 0.6365, 0.0568, 0.6392], ["O", 0.3111, 0.8066, 0.251], ["O", 0.2175, 0.9771, 0.109], ["Al", 0.5476, 0.1046, 0.7699], ["O", 0.5044, 0.5002, 0.1768], ["O", 0.0606, 0.946, 0.9182], ["O", 0.4982, 0.7302, 0.7852], ["O", 0.9521, 0.8943, 0.5406], ["Al", 0.1528, 0.0901, 0.3943], ["O", 0.4619, 0.9872, 0.7583], ["O", 0.2736, 0.1307, 0.4795], ["O", 0.9641, 0.7117, 0.9402], ["O", 0.5082, 0.2307, 0.4497], ["Al", 0.2119, 0.4241, 0.4093], ["Si", 0.5832, 0.9603, 0.5584], ["Si", 0.355, 0.4149, 0.6322], ["Si", 0.5644, 0.5333, 0.2969], ["O", 0.9737, 0.0199, 0.2712], ["Si", 0.6121, 0.3204, 0.4583], ["O", 0.6953, 0.5726, 0.2798], ["O", 0.8669, 0.3014, 0.7798], ["O", 0.3656, 0.601, 0.0036], ["O", 0.5767, 0.1949, 0.1761], ["Si", 0.0563, 0.721, 0.8448], ["O", 0.3352, 0.2812, 0.6358], ["Si", 0.5335, 0.0266, 0.9952], ["Al", 0.7178, 0.8947, 0.9694], ["Si", 0.7558, 0.629, 0.689], ["O", 0.8942, 0.6041, 0.3883], ["O", 0.3233, 0.4735, 0.4953], ["O", 0.7281, 0.6372, 0.8196], ["O", 0.065, 0.8135, 0.1245], ["O", 0.6744, 0.0419, 0.0396], ["O", 0.9294, 0.3175, 0.3596], ["Si", 0.9585, 0.0141, 0.9693], ["Al", 0.2085, 0.2098, 0.5888], ["O", 0.1137, 0.1964, 0.6947], ["O", 0.0105, 0.0909, 0.0659], ["O", 0.0339, 0.8112, 0.7391], ["O", 0.1543, 0.1744, 0.2563], ["O", 0.1469, 0.3077, 0.4823], ["O", 0.7053, 0.9243, 0.82], ["Si", 0.7087, 0.6241, 0.9506], ["O", 0.2008, 0.6329, 0.1423], ["O", 0.8092, 0.174, 0.2292], ["O", 0.881, 0.0621, 0.6534], ["Si", 0.2321, 0.6234, 0.0156], ["Al", 0.1492, 0.8787, 0.017], ["O", 0.7592, 0.2728, 0.0082], ["O", 0.7482, 0.767, 0.3536], ["Al", 0.4531, 0.7528, 0.2687], ["O", 0.4851, 0.4606, 0.6273], ["O", 0.5735, 0.8473, 0.6393], ["O", 0.1723, 0.5149, 0.9553], ["O", 0.1809, 0.9749, 0.3148], ["O", 0.7437, 0.9707, 0.2658], ["Al", 0.0937, 0.0446, 0.1854], ["Al", 0.7991, 0.2148, 0.8781], ["O", 0.4015, 0.0683, 0.2927], ["Si", 0.0268, 0.6287, 0.4309], ["Al", 0.1647, 0.4966, 0.8003], ["Al", 0.4153, 0.1155, 0.4401], ["Al", 0.0904, 0.3846, 0.9811], ["O", 0.4637, 0.9934, 0.5014], ["O", 0.0577, 0.0888, 0.5021], ["O", 0.6991, 0.303, 0.3582], ["Si", 0.6741, 0.8796, 0.3476], ["Al", 0.3029, 0.9556, 0.2388], ["O", 0.1839, 0.7444, 0.9391], ["O", 0.4276, 0.6801, 0.5621], ["Si", 0.825, 0.3975, 0.0516], ["O", 0.9485, 0.35, 0.6009], ["O", 0.2393, 0.384, 0.2775], ["O", 0.5524, 0.8969, 0.9574], ["O", 0.0852, 0.3711, 0.8326], ["O", 0.8389, 0.734, 0.6523], ["Al", 0.7635, 0.0421, 0.7368], ["Si", 0.8039, 0.662, 0.2961], ["O", 0.4819, 0.6255, 0.3551], ["O", 0.7455, 0.7459, 0.0028], ["O", 0.4986, 0.7151, 0.141], ["Si", 0.8127, 0.3018, 0.2908], ["O", 0.7979, 0.3871, 0.1829], ["O", 0.6778, 0.9297, 0.4705], ["Si", 0.9651, 0.781, 0.6204], ["Si", 0.8503, 0.0524, 0.3037], ["O", 0.0794, 0.4988, 0.4385], ["O", 0.4466, 0.0334, 0.0991], ["O", 0.6329, 0.6424, 0.6202], ["O", 0.5797, 0.5897, 0.982], ["O", 0.3571, 0.2392, 0.1663], ["O", 0.0812, 0.6114, 0.7794]]}, "run_times": ["r²SCAN and HSE06 on the channel in our DFT code, 2 runs (3 to 12 atoms): 10 to 58 s each on 16 vCPUs (AMD EPYC).", "melt, quench and vibrations of the glass with PET-MAD, 6 runs (121 atoms): 1,973 to 2,787 s each on 4 vCPUs (AMD EPYC).", "r²SCAN relaxation of the glass in our DFT code, 6 runs (121 atoms): 88 to 274 s each on 16 vCPUs (AMD EPYC).", "levels of the glass in our DFT code, once with HSE06 and twice with dielectric-dependent PBE0, 6 runs (121 atoms): 221 to 248 s each on 16 vCPUs (AMD EPYC).", "melt and quench of the film with PET-MAD, 16 runs (155 atoms): 986 to 2,612 s each on 4 vCPUs (AMD EPYC, Intel Xeon).", "relaxation of the sheet on the film with PET-MAD and D3, 16 runs (191 atoms): 326 to 920 s each on 4 vCPUs (AMD EPYC, Intel Xeon).", "r²SCAN+rVV10 relaxation of the stack in our DFT code, 16 runs (191 atoms): 73 to 183 s each on 16 vCPUs (AMD EPYC, Intel Xeon)."]}